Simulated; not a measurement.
{"formula": "Na4BaSb2", "space_group": "R-3m", "property": "electric field gradients and quadrupole couplings", "method": {"name": "r²SCAN+rVV10", "program": "dft", "known_error": "In our tests on 74 crystals, 83 quadrupole couplings of various elements lay typically 10% from the measured ones, and within 25% four times in five, though small ones can be far off."}, "notes": ["The gradients are for atoms at rest. Vzz is the tensor's principal value of largest size. A coupling is the size of eQVzz/h, for the isotope's tabulated quadrupole moment Q (Stone, IAEA, INDC(NDS)-0833, 2021). A site's number counts its element's sites in the structure's order.", "Spin–orbit coupling is left out, which can move the gradients at and beside Sb. In our tests it moved some heavy elements' by next to nothing, and Bi's in Bi₂Se₃ by over half.", "The remaining notes are on the crystal's structure and ground state.", "The gap in r²SCAN+rVV10 is typically 20 to 30% too narrow, by our tests.", "With spin–orbit coupling a gap in r²SCAN+rVV10 is usually too narrow, so it needn't be nearer the real one than the gap without."], "structure": {"cell": {"a": 5.267, "c": 27.175}, "sites": [["Na", "6c", 0, 0, 0.1376], ["Na", "6c", 0, 0, 0.418], ["Ba", "3a", 0, 0, 0], ["Sb", "6c", 0, 0, 0.2543]], "relaxed_in": "r²SCAN+rVV10", "starting_structure": "a calculated one from the Alexandria database"}, "values": {"sites": {"Na1": {"Vzz_1e21_V_per_m2": -0.63, "asymmetry": 0.0, "isotope": "23Na", "quadrupole_coupling_size_MHz": 1.58, "highest_NQR_line_MHz": 0.792}, "Na2": {"Vzz_1e21_V_per_m2": 1.99, "asymmetry": 0.0, "isotope": "23Na", "quadrupole_coupling_size_MHz": 5.0, "highest_NQR_line_MHz": 2.5}, "Ba": {"Vzz_1e21_V_per_m2": 1.18, "asymmetry": 0.0, "isotope": "137Ba", "quadrupole_coupling_size_MHz": 6.74, "highest_NQR_line_MHz": 3.37}, "Sb": {"Vzz_1e21_V_per_m2": 2.54, "asymmetry": 0.0, "Vzz_axis": "along c (towards a neighbouring Na)", "isotope": "121Sb", "quadrupole_coupling_size_MHz": 33.3, "highest_NQR_line_MHz": 10.0}}}, "ground_state": {"method": "r²SCAN+rVV10", "program": "dft", "energy_above_hull_meV_per_atom": 13, "magnetic_order": "none"}, "notes_on_the_results": {"notes": ["By Löwdin's projections, Sb's p orbital along the axis of Vzz holds 1.51 electrons, and the two across it 1.51 each on average. These counts move charge from anions to cations, so they compare only between sites with like neighbours, and to about 0.03 electron. In our tests an imbalance of under 0.2 electron followed the gradient poorly."]}, "run_times": {"this_property": ["r²SCAN+rVV10 single point with electric field gradients (7 atoms, 196 k-points): 11 s on 4 vCPUs (Intel Xeon).", "r²SCAN+rVV10 single point (7 atoms, 196 k-points): 23 s on 4 vCPUs (Intel Xeon).", "Together these used 2.3 vCPU-minutes."]}}